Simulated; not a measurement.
{"fragment": "Ti(cyclo[CCHCHCHCHCH])(C6H6)", "formula": "TiC12H11", "abbreviations": {"C6H6": "benzene, C6H6"}, "face": "Al₃Ti(110)", "about": "Part of a network of reactions for the thermal atomic layer deposition of Al3Ti on itself. The slab was cut from the crystal at rev-vdW-DF2's lattice (a = 3.833, c = 8.610 Å), and is 8.1 Å thick, with its lowest 57% of atoms held and Al outermost. In rev-vdW-DF2 it had the lowest surface energy of 23 endings of 9 low-index faces that aren't polar, each in its smallest cell, at chemical potentials midway between those of the film's equilibria with its two neighbouring solids. In rev-vdW-DF2's tests of this slab with Cl, CO and an adatom, a finer k-mesh than the energies' moved an energy of adsorption by up to 0.03 eV (1.9%), a wider cell (where the site was the same) by 0.007 eV (0.5%), and more held layers by 0.07 eV (4.5%), where the percentages are of those energies' mean size.", "method": "Plane-wave PAW DFT. rev-vdW-DF2 made the structures and vibrations, from starts that learned potentials proposed, and r²SCAN+rVV10, optB88-vdW and RPBE are single points on those structures. optB88-vdW is close kin to rev-vdW-DF2, so their agreement shows little, and RPBE has no dispersion, so it binds large fragments too weakly. A star marks what is adsorbed. Each fragment is alone in its cell on a clean face, where a film that grows is crowded and rough. Energies are electronic, with no zero-point energy unless they say so. The slab is Al88Ti24, with its lowest 64 atoms held, in a cell of 1.87 nm² by 27.5 Å, with a dipole correction. Its k-mesh is 2×2 shifted for structures and 2×2 shifted for energies, which are extrapolated from a Gaussian smearing of 0.2 eV. Each energy had a search for lower electronic states. rev-vdW-DF2's also tested for a magnet, and the other methods have spin only where it found one. Free molecules and solids were relaxed in rev-vdW-DF2 too, in cells and meshes of their own, and each method has one cutoff for them and the slab. Atoms count as bonded within 1.22 times the sum of their covalent radii plus 0.1 Å, and hollows of different stacking aren't told apart. Wavenumbers are with the slab held still, so by the reduced mass the stretch of a bond to one of its atoms is too low, by up to about half where that atom is much the lighter.", "search": "The learned potential PET-MAD relaxed 112 starts, which were made by docking it at random sites. It then tried 96 changes to the lowest. Another learned potential relaxed 144 more starts. DFT relaxed 4 of the proposed structures.", "known_errors": ["Against 9 binding energies of H, O and small molecules on Ru, Rh and Ir, derived from measurements, the mean absolute error was 0.33 eV (29% of the mean size) in rev-vdW-DF2, 0.49 (43%) in r²SCAN+rVV10, 0.33 (29%) in optB88-vdW and 0.29 (25%) in RPBE. In rev-vdW-DF2, all of them were too strong. RPBE's error is mostly that of NH₃ and two alkanes, which it binds too weakly or not at all. In rev-vdW-DF2, 7 differences between them of over 0.2 eV (0.61 on average) were 25% off, and 100% had the right sign. So rev-vdW-DF2 missed our pass mark (0.2 eV and 25%, with differences under 50% off and 85% right in sign). Trends between faces are barely tested. No measured case had a halogen, a precursor or a large ligand, or was on Mo or a compound.", "In all 26 whole reactions that were checked against tabulated enthalpies (of metal halides, carbonyls and RuO₄), all four methods put the way from the gaseous precursor to the film too far uphill, by a mean 1.6 to 1.9 eV a molecule (47% to 57% of the mean size). Their spread doesn't show this error, and how it's shared among the steps is unknown.", "A random 75 early fragments were searched again, about three times as hard and from another seed. In rev-vdW-DF2 that found a state over 0.1 eV lower (3% of a mean formation energy) in 6 of them, by at most 0.8 eV. The larger ones among them had had about 50 to 65 starts on PET-MAD, where later ones have 112."], "first_starts_that_became_something_else_on_PET-MAD": {"Ti([CH]1[CH][CH][C]([CH]2[CH][CH][CH][CH][CH]2)[CH][CH]1)*": 2, "Ti([C]1[CH][CH]2[CH][CH][CH]12)(C6H6)*": 1, "Ti(cyclo[CCHCHCHCHCH])* + C6H6*": 1, "Ti([C]1[CH]2[CH]1[CH]1[CH][CH]21)(C6H6)*": 1, "others": 1}, "formation_energy_eV": {"reaction": "Ti(solid) + 12 CH4(g) → Ti(cyclo[CCHCHCHCHCH])(C6H6)* + 18.5 H2(g)", "rev-vdW-DF2": 11.59, "r²SCAN+rVV10": 13.25, "optB88-vdW": 11.4, "RPBE": 14.66, "range": "3.26 eV, 26% of their mean size (1.85 eV without RPBE)", "signs": "agree"}, "in_rev-vdW-DF2": {"bonded": "Ti to 4 Al and 1 Ti; C to 1 Al (×2)", "bonds_to_the_slab_Å": {"Ti1–Al(s)": [2.81, 2.82, 3.05, 3.08], "Ti1–Ti(s)": [2.87], "C12–Al(s)": [2.54], "C14–Al(s)": [2.07]}, "own_bonds_Å": {"Ti1–C2": 2.35, "Ti1–C4": 2.39, "C2–C4": 1.42, "Ti1–C6": 2.38, "C4–C6": 1.4, "Ti1–C8": 2.33, "C6–C8": 1.42, "Ti1–C10": 2.4, "C8–C10": 1.42, "Ti1–C12": 2.43, "C2–C12": 1.44, "C10–C12": 1.41, "Ti1–C14": 2.42, "C14–C15": 1.42, "C15–C17": 1.4, "C17–C19": 1.4, "C19–C21": 1.4, "C14–C23": 1.42, "C21–C23": 1.39}, "bader_charge_e": -0.33, "bader_charges_e": {"Ti1": 1.12, "C2": -0.19, "C4": -0.1, "C6": -0.1, "C8": -0.15, "C10": -0.12, "C12": -0.27, "C14": -0.71, "C15": -0.09, "C17": -0.03, "C19": -0.02, "C21": -0.03, "C23": -0.03}, "work_function_eV": {"clean": 4.31, "with_it": 3.71}, "d_band_centre_of_the_bonded_atoms_when_clean_eV": 1.23, "largest_move_of_a_slab_atom_Å": 0.12, "poses_and_their_eV_above_it_on_the_structures_mesh": [["Ti to 4 Al and 1 Ti; C to 1 Al (×2)", 0.0], ["Ti to 4 Al and 1 Ti; C to 1 Al", 0.0], ["Ti to 5 Al; C to 1 Al", 0.02]], "structure_Å": "Ti1 0.00 0.00 1.54; C2 1.15 1.58 2.85; H3 2.10 2.10 2.76; C4 1.02 0.43 3.67; H5 1.91 -0.05 4.06; C6 -0.24 -0.14 3.90; H7 -0.30 -1.06 4.48; C8 -1.43 0.41 3.34; H9 -2.40 -0.05 3.52; C10 -1.33 1.65 2.67; H11 -2.23 2.15 2.29; C12 -0.07 2.25 2.45; H13 -0.02 3.30 2.13; C14 -0.01 -2.36 2.07; C15 1.32 -2.51 2.54; H16 2.15 -2.08 1.97; C17 1.61 -3.21 3.72; H18 2.64 -3.29 4.07; C19 0.58 -3.82 4.43; H20 0.80 -4.38 5.34; C21 -0.75 -3.72 3.97; H22 -1.55 -4.22 4.52; C23 -1.03 -2.99 2.82; H24 -2.07 -2.91 2.49; Ti(s) -0.24 0.17 -1.31; Al(s) 2.21 0.96 0.10; Al(s) -2.59 -0.61 0.07; Al(s) 0.00 2.63 -0.06; Al(s) -0.48 -2.35 0.06"}, "run_times": ["a search for a fragment's poses with the learned potential PET-MAD (136 atoms): 1,447 s on 16 vCPUs (Intel Xeon).", "relaxations with a learned potential, and not DFT (136 atoms): 39 s on one shared H100.", "rev-vdW-DF2 relaxation of a slab, 5 runs (112 to 136 atoms): 39 to 983 s each on 16 vCPUs (AMD EPYC, Intel Xeon).", "rev-vdW-DF2 single point on a slab, with a search for lower electronic states, 4 runs (112 to 136 atoms): 21 to 649 s each on 16 vCPUs (AMD EPYC, Intel Xeon).", "r²SCAN+rVV10 single point on a slab, with a search for lower electronic states, 2 runs (112 to 136 atoms): 118 to 121 s each on 16 vCPUs (AMD EPYC).", "optB88-vdW single point on a slab, with a search for lower electronic states, 2 runs (112 to 136 atoms): 41 to 65 s each on 16 vCPUs (AMD EPYC).", "RPBE single point on a slab, with a search for lower electronic states, 2 runs (112 to 136 atoms): 27 to 29 s each on 16 vCPUs (AMD EPYC).", "rev-vdW-DF2 force constants of an adsorbate by finite differences in the DFT code, 4 runs (136 atoms): 896 to 1,290 s each on 16 vCPUs (AMD EPYC, Intel Xeon)."]}